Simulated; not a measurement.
{"film": "amorphous In–Ga–Zn oxide (In:Ga:Zn = 2:2:1)", "defect": "none", "method": "Plane-wave PAW DFT in VASP 6.6.1, with the potentials In_d, Ga_d_GW, Zn, O and H, at 450 eV, in a periodic amorphous cell of about 72 metal atoms, made self-consistent at the one k-point (¼, ¼, ¼). Each run begins with a rough one in PBEsol, which in a charged cell gives a BRMIX warning, as it starts from neutral atoms. Every run is a single point at a structure that r²SCAN relaxed in our DFT code, in a cell that a learned potential had quenched. r²SCAN and LAK are meta-GGAs, and HSE06 is a screened hybrid. A shift is a core electron's binding energy, as XPS sees it, less its element's mean in the perfect cell. An initial-state shift has no hole, and is that of the depth of r²SCAN's 1s level, for the metals too. A shift with the hole comes from the cost in total energy of taking an electron from one atom's O 1s, In 3d, Ga 2p or Zn 2p shell and out of the cell, while the valence electrons relax, without spin, and the atoms and the other core electrons are held. That cost less the 1s level's depth is set against its mean over eight O, or two atoms of that metal, drawn at random from the perfect cell, and the difference is added to the initial-state shift. So a cell's drawn atoms of one element have the same mean shift in every method, and the methods' agreement on the metals is partly by construction. The crystals were relaxed in r²SCAN in VASP, and then run likewise. In, Ga and Zn count as bonded to O within 2.65, 2.35 and 2.5 Å, and to H within 2.45, 2.2 and 2.25, and H to O within 1.3.", "film's_making": "The film is modelled by 8 cubic, periodic and stoichiometric cells of 168 atoms, with no surface and no hydrogen of their own. A learned potential cooled each from a melt, at 10 K/ps from 1,900 to 700 K, at no pressure. r²SCAN relaxed the cells to zero pressure, though a cube keeps a shear stress of about 1 GPa, and aged them: it put a vacancy (neutral, and +2) or a proton at each O, or a hydride beside each metal atom, relaxed, undid that and relaxed again, and kept any form that was over 0.04 eV lower with no O–O or metal–metal bond. A wider search can still find lower ones. A sputtered or ALD film isn't made so, and its structure may differ.", "known_errors": "An initial-state shift can have the wrong sign beside a defect: in our first 450 or so defects, r²SCAN's hole added 0.4 to 1.0 eV at a hydroxyl, and took 0.3 to 1.0 eV from a metal with trapped electrons, 0.2 ± 0.1 from a hydride's metal and 0.1 ± 0.2 from an O beside a vacancy. Beside a charged defect that was alone, with no free carriers, the shifts would be roughly 0.2 eV higher for each positive charge and lower for each negative one, which can be 100% of them, and that isn't added. The few drawn atoms leave the zero of the shifts with a hole unsure by about 0.04 eV, or 8% of a shift of 0.5 eV. In five defects' cells, a cutoff of 600 eV or four k-points moved r²SCAN's shifts by at most 0.01 eV, or 2% of their mean size. Between gases, such shifts were within about 5% of those of PySCF with all electrons, though each metal had only two or three gases. No larger cell was tried, and no second code has repeated a film.", "lab_check": "Against hydroxyls' measured O 1s shifts in eight crystalline hydroxides and oxyhydroxides, r²SCAN's were 14% (0.16 eV) off on average, mostly too small, which passes our bar of 25%. LAK's and HSE06's were 12% off. In amorphous InGaZnO₄, ZnGa₂O₄ and ZnAl₂O₄, seven separations of O 1s from a metal's line, less the same in that metal's own oxide, were 92% (0.23 eV) off in r²SCAN, which misses that bar, though the sources themselves scatter by 0.1 to 0.3 eV. The shifts of metal–metal bonds in GaSe and InSe had the right sign and were 33% too small, but are too few for a test. No shift at a vacancy or a hydride was checked.", "summary_of": "XPS shifts", "density_g/cm³": 5.88, "cells": 8, "the Ga 2p shift of an atom drawn at random, with the hole, in eV": {"values": 16, "mean": {"r²SCAN": -0.1, "LAK": -0.1, "HSE06": -0.1}, "standard_deviation": {"r²SCAN": 0.18, "LAK": 0.18, "HSE06": 0.18}, "least": {"r²SCAN": -0.48, "LAK": -0.51, "HSE06": -0.49}, "most": {"r²SCAN": 0.27, "LAK": 0.26, "HSE06": 0.27}, "mean_by_the_atom's_neighbours,_or_for_a_hydroxyl's_H_by_its_O's": {"4 O (9 values)": {"r²SCAN": -0.06, "LAK": -0.08, "HSE06": -0.06}, "5 O (7 values)": {"r²SCAN": -0.15, "LAK": -0.13, "HSE06": -0.15}}}, "the In 3d shift of an atom drawn at random, with the hole, in eV": {"values": 16, "mean": {"r²SCAN": 0.0, "LAK": 0.0, "HSE06": 0.0}, "standard_deviation": {"r²SCAN": 0.27, "LAK": 0.28, "HSE06": 0.29}, "least": {"r²SCAN": -0.46, "LAK": -0.46, "HSE06": -0.46}, "most": {"r²SCAN": 0.5, "LAK": 0.51, "HSE06": 0.53}, "mean_by_the_atom's_neighbours,_or_for_a_hydroxyl's_H_by_its_O's": {"5 O (4 values)": {"r²SCAN": 0.26, "LAK": 0.26, "HSE06": 0.28}, "6 O (12 values)": {"r²SCAN": -0.09, "LAK": -0.09, "HSE06": -0.1}}}, "the O 1s shift of an atom drawn at random, with the hole, in eV": {"values": 64, "mean": {"r²SCAN": 0.0, "LAK": 0.0, "HSE06": 0.0}, "standard_deviation": {"r²SCAN": 0.44, "LAK": 0.45, "HSE06": 0.45}, "least": {"r²SCAN": -0.83, "LAK": -0.85, "HSE06": -0.87}, "most": {"r²SCAN": 0.91, "LAK": 0.93, "HSE06": 0.93}, "mean_by_the_atom's_neighbours,_or_for_a_hydroxyl's_H_by_its_O's": {"In2Ga (11 values)": {"r²SCAN": -0.11, "LAK": -0.1, "HSE06": -0.1}, "In2GaZn (5 values)": {"r²SCAN": -0.06, "LAK": -0.08, "HSE06": -0.08}, "In3Ga (4 values)": {"r²SCAN": 0.23, "LAK": 0.23, "HSE06": 0.25}, "In3Zn (6 values)": {"r²SCAN": -0.03, "LAK": -0.05, "HSE06": -0.02}, "InGa2 (13 values)": {"r²SCAN": 0.36, "LAK": 0.37, "HSE06": 0.37}, "InGa2Zn (3 values)": {"r²SCAN": 0.42, "LAK": 0.42, "HSE06": 0.43}, "InGaZn (8 values)": {"r²SCAN": -0.34, "LAK": -0.34, "HSE06": -0.36}, "InGaZn2 (3 values)": {"r²SCAN": 0.61, "LAK": 0.6, "HSE06": 0.62}}}, "the Zn 2p shift of an atom drawn at random, with the hole, in eV": {"values": 16, "mean": {"r²SCAN": 0.02, "LAK": 0.02, "HSE06": 0.02}, "standard_deviation": {"r²SCAN": 0.23, "LAK": 0.23, "HSE06": 0.23}, "least": {"r²SCAN": -0.43, "LAK": -0.44, "HSE06": -0.43}, "most": {"r²SCAN": 0.42, "LAK": 0.43, "HSE06": 0.44}, "mean_by_the_atom's_neighbours,_or_for_a_hydroxyl's_H_by_its_O's": {"4 O (10 values)": {"r²SCAN": 0.01, "LAK": 0.01, "HSE06": 0.01}, "5 O (6 values)": {"r²SCAN": 0.03, "LAK": 0.03, "HSE06": 0.02}}}, "the binding energy of O 1s less Ga 2p's, less the same in crystalline β-Ga₂O₃, in eV": {"values": 8, "mean": {"r²SCAN": -0.31, "LAK": -0.28, "HSE06": -0.31}, "standard_deviation": {"r²SCAN": 0.05, "LAK": 0.05, "HSE06": 0.05}, "least": {"r²SCAN": -0.42, "LAK": -0.4, "HSE06": -0.42}, "most": {"r²SCAN": -0.23, "LAK": -0.21, "HSE06": -0.24}}, "the binding energy of O 1s less In 3d's, less the same in crystalline In₂O₃, in eV": {"values": 8, "mean": {"r²SCAN": 0.08, "LAK": 0.08, "HSE06": 0.06}, "standard_deviation": {"r²SCAN": 0.05, "LAK": 0.06, "HSE06": 0.04}, "least": {"r²SCAN": -0.02, "LAK": -0.01, "HSE06": -0.02}, "most": {"r²SCAN": 0.13, "LAK": 0.14, "HSE06": 0.1}}, "the binding energy of O 1s less Zn 2p's, less the same in crystalline ZnO, in eV": {"values": 8, "mean": {"r²SCAN": -0.32, "LAK": -0.3, "HSE06": -0.27}, "standard_deviation": {"r²SCAN": 0.1, "LAK": 0.12, "HSE06": 0.1}, "least": {"r²SCAN": -0.47, "LAK": -0.5, "HSE06": -0.42}, "most": {"r²SCAN": -0.2, "LAK": -0.15, "HSE06": -0.16}}}